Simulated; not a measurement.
{"material": "amorphous Ti₄₃La₃₁Ta₂₁Nb₅ oxide", "family": "optical oxide films and glasses", "design": {"base": "Ti", "second": "Nb", "second_percent": 5, "third": "Ta", "third_percent": 21, "fourth": "La", "fourth_percent": 31}, "nominal_atomic_percent": {"La": 10.42, "Nb": 1.68, "O": 66.39, "Ta": 7.06, "Ti": 14.45}, "method": "The learned potential PET-MAD-S 1.6 cooled 6 melts of about 101 atoms (starting temperature 3300 to 4000 K) at 72 to 87 K/ps, with its pressure corrected to DFT's, to 45% of their starting temperature, and then to 300 K in a few ps. r²SCAN+rVV10 then relaxed each glass's atoms and volume at 0 K. Springs kept the hot anions from pairing. So fast a quench leaves more disorder than a real glass has, and the composition may really crystallise or unmix. VASP then calculated the cells in r²SCAN+rVV10 at one k-point, without spin. A cell counts as relaxed if no force is over 0.15 eV/Å. A learned potential proposes how the ions follow a strain or a field, and directions in which it slides are pinned. That can leave one cell's modulus a fifth too high. The moduli are Voigt's averages, an upper bound. Neighbours are counted within 1.32 times the cation's usual distance to its three nearest anions, and their means are over the cations. The mean bond length averages each kind of bond's median. The formation energy is from the elements' crystals and molecules, whose runs had their own cutoff and k-meshes, with no correction. The electrons' responses are plain r²SCAN's. The spectrum is of independent electrons on a finer mesh, with the empty bands raised by HSE06's shift. Tauc's line is fitted where α is 30,000 to 200,000 per cm, and no gap is given where it ends well below the cells' lowest transitions. The index is at 633 nm, from ε∞ in a finite field, with that spectrum's dispersion.", "check_against_measurements": {"summary": "Against measurements on dense films and bulk glasses of oxides and oxynitrides, this method's mean error, and its root-mean-square error in a change, were: density 1% low and 5% (45 cases); Young's modulus 18% low and 21% (29 cases); index 1% high and 3% (34 cases); dielectric constant κ 3% low and 37% (76 cases); Tauc gap 13% low and 23% (31 cases, and 1 with no value). Over amorphous materials of all sorts, they were 1% high and 2% for 50 bond lengths, and 1% high and 13% for 53 coordination numbers. No formation energy or thermal conductivity was compared.", "properties": {"density": {"bar": "met", "least_change_taken_as_resolved": "12%"}, "Young's modulus": {"bar": "missed, with an error in a change of 21% (23% among films), against a bar of 11% and 64% for predicting no change", "least_change_taken_as_resolved": "26%"}, "refractive index": {"bar": "missed, with an error in a change of 4.1% among films, against a bar of 3.5% and 19% for predicting no change", "least_change_taken_as_resolved": "7%"}, "dielectric constant κ": {"bar": "missed, with an error in a change of 37% (45% among films), against a bar of 15% and 90% for predicting no change", "least_change_taken_as_resolved": "57%"}, "Tauc gap": {"bar": "missed, with an error in a change of 23%, against a bar of 9% and 39% for predicting no change", "least_change_taken_as_resolved": "26%"}, "mean bond length": {"bar": "missed, with an error in a change of 2.7% among films, against a bar of 2% and 22% for predicting no change", "least_change_taken_as_resolved": "4%"}, "mean coordination number": {"bar": "missed, with an error in a change of 13% (15% among films), against a bar of 10% and 69% for predicting no change", "least_change_taken_as_resolved": "17%"}}}, "known_limit": "In the comparison with measurements, five of nine films with much La or Zr had a calculated κ of 1.6 to 1.8 times the measured one, though two of LaLuO₃ had a third too little. So a rise in κ that comes from adding either may not be real.", "density_g_per_cm3": {"mean": 5.823, "standard_error": 0.051, "cells": 6}, "youngs_modulus_gpa": {"mean": 98.884, "standard_error": 5.705, "cells": 5}, "refractive_index": {"mean": 2.185, "standard_error": 0.022, "cells": 4}, "static_dielectric_constant": {"mean": 24.689, "standard_error": 2.043, "cells": 4}, "tauc_gap_ev": {"mean": 4.408, "standard_error": 0.034, "cells": 4}, "mean_coordination": {"mean": 6.319, "standard_error": 0.077, "cells": 6}, "mean_bond_length_angstrom": {"mean": 2.164, "standard_error": 0.006, "cells": 6}, "formation_energy_ev_per_atom": {"mean": -3.413, "standard_error": 0.008, "cells": 6}, "reuss_lower_bound_on_youngs_modulus_gpa": 92.109, "neighbours": {"La": {"O": {"number": 7.905, "median_distance_angstrom": 2.508}}, "Nb": {"O": {"number": 5.7, "median_distance_angstrom": 1.977}}, "O": {"La": {"number": 1.236, "median_distance_angstrom": 2.508}, "Nb": {"number": 0.141, "median_distance_angstrom": 1.977}, "Ta": {"number": 0.623, "median_distance_angstrom": 1.977}, "Ti": {"number": 1.199, "median_distance_angstrom": 1.928}}, "Ta": {"O": {"number": 5.837, "median_distance_angstrom": 1.977}}, "Ti": {"O": {"number": 5.489, "median_distance_angstrom": 1.928}}}, "spectrum": {"note": "Near and below the gap it includes the defect states that so fast a quench leaves.", "photon_energy_ev": [3.4, 3.9, 4.4, 4.9, 5.4, 5.9, 6.4, 6.9, 7.4], "epsilon_2": [0.0, 0.0, 0.033, 0.762, 2.625, 4.176, 5.054, 5.22, 5.348]}, "notes_on_the_results": {"remarks": ["Cell 1 gave no elastic constants. They came out unstable, which this method's noise can cause.", "HSE06's highest filled and lowest empty levels at Γ, which may be a defect's, lie 4.20, 4.38, 4.56, 4.33 eV apart in the cells. It puts the six levels on each side of the gap 1.16 eV further apart, on average, than r²SCAN does.", "Tauc's line is fitted to the cells' mean r²SCAN spectrum of independent electrons, raised by that much, where α is 30,000 to 200,000 cm⁻¹. α first reaches 10,000 cm⁻¹ at 4.55 eV and 100,000 cm⁻¹ at 5.05 eV.", "The cells' own indices are 2.229, 2.214, 2.137, 2.161, and those cells' mean density is 5.790 g/cm³."]}, "run_times": ["melt and quench on the learned potential PET-MAD-S 1.6 (with VASP's single points, to correct its pressure), 6 runs (98 to 104 atoms): 4,881 to 13,290 s each on 4 vCPUs (Intel Xeon).", "r²SCAN+rVV10 relaxation in VASP, 6 runs (98 to 104 atoms): 1,000 to 2,922 s each on 16 vCPUs (AMD EPYC, Intel Xeon).", "r²SCAN response to a field in VASP, 4 runs (98 to 104 atoms): 3,378 to 5,122 s each on 16 vCPUs (AMD EPYC).", "r²SCAN+rVV10 force constants in VASP, 4 runs (98 to 104 atoms): 697 to 1,717 s each on 16 vCPUs (AMD EPYC, Intel Xeon).", "r²SCAN+rVV10 elastic constants in VASP, with no result: 1,606 s on 16 vCPUs (Intel Xeon).", "HSE06 levels in VASP, 4 runs (98 to 104 atoms): 271 to 594 s each on 16 vCPUs (AMD EPYC, Intel Xeon).", "r²SCAN optical spectrum in VASP, 4 runs (98 to 104 atoms): 1,117 to 1,932 s each on 16 vCPUs (AMD EPYC).", "r²SCAN response to a field in VASP (again, by damped steps, as the Born charges had missed their sum rule) (98 atoms): 1,943 s on 16 vCPUs (Intel Xeon).", "r²SCAN+rVV10 elastic constants in VASP, 5 runs (98 to 104 atoms): 1,268 to 4,589 s each on 16 vCPUs (AMD EPYC, Intel Xeon)."]}